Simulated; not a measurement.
{"property": "binding energies and charge levels of a defect pair", "host": "monoclinic ZrO₂", "formula": "ZrO2", "space_group": "P2_1/c", "defect": "Ca on a site of Zr next to Ta on a site of Zr", "symbol": "Ca_Zr–Ta_Zr", "method": "The defects' values and the gaps are calculated by DFT, and not measured. The main ones are the hybrid HSE06's, with PBE0's and r²SCAN's beside them where those were obtained. The program is the DFT code, a plane-wave PAW code, at 420 eV, with one mean-value k-point in each supercell. In every functional the cell is held at r²SCAN's lattice, and the host's sites and the distances between them are r²SCAN's. At each charge r²SCAN relaxed many starts in the small cell (sites, bonds made or broken, spins and random moves), and the best of those in the main cell. HSE06 then relaxed the best few at the charges that might be stable, with further starts where a carrier might settle on one atom. PBE0, whose gap is wider, relaxed HSE06's lowest states again. Charged cells have Kumagai and Oba's correction (Phys. Rev. B 89, 195205), by our own code, with the static permittivity. Band edges are the perfect crystal's in the same functional, a hybrid's from a coarse mesh plus r²SCAN's change to a fine one, and they aren't shifted to the measured gap. As a check of the size, r²SCAN's lowest structures were relaxed again in the large cell. There is no spin–orbit coupling, dispersion term or vibrational energy. Each run's spin is collinear and fixed. Open shells with no net spin were tried only on dangling bonds in a covalent crystal, or where some moments had turned over by themselves. Holes on separate anions were mostly tried only with parallel spins, so their net spin is undecided.", "known_error": "Against 60 measured levels of pairs, most of them in Si and none a deep one in an oxide, this method's HSE06 missed by 0.09 eV on average and by at most 0.42, so close levels or spins may be in the wrong order, and 14 of the 60 came out metastable or at or beyond a band's edge. Against 18 measured binding energies HSE06 missed by 0.21 eV on average and by at most 0.74, nearly always binding too strongly. Other functionals' values weren't checked against measurements. Levels in wide-gap oxides and nitrides are probably less sure, since they move with the share of exact exchange. The large cell moved about 95% of r²SCAN's levels and bindings by 0.09 eV or less, though it tends to move a layered host's further. Searching 61 defects again, with three times the random moves, found a lower state in HSE06 for 5 of them, by 0.2 to 0.5 eV, and at 7 of 183 stable charges.", "definitions": "The two parts are nearest neighbours of their kinds of site, and an interstitial lies beside its partner or on an atom beside it. A binding energy is the separate parts' energy less the pair's, so it's positive where they attract. At a fixed charge the parts share it in the cheapest way that their counted states allow, which may leave a hole (h⁺) or an electron (e⁻) to the crystal. At a given Fermi level each has its own stable charge, and electrons come and go at that level. A neutral defect is the lowest of its neutral state and its charged ones with their carriers given to the crystal, at the band's edge or self-trapped. Each charge has the lowest sites, shape and spin that were found for it, so a level may join states on unlike sites. Levels are thermodynamic. Stable charges, structures and unlabelled values are HSE06's. A level at or just beyond an edge is of a localised state, and may lie inside the real gap, above all where HSE06's is too narrow. Another functional's values are for the same charges, from its own valence band, and may lie outside its own gap. They're left out where no such state was obtained in it, or its lowest isn't counted. A state isn't counted if a carrier has over 30% of its weight spread on the far half of the atoms, so shallow, hydrogen-like levels are missing, and such a donor or acceptor shows as charged across the gap. Nor is one in which the host breaks down at an extreme charge, by joining its anions with more holes than the parts bring or by further atoms leaving their sites, though most that have a milder charge's shape do count, as do most pairs with v_O at +2. Such states weren't searched in full. A state's energy is its cell's less the perfect cell's, with its electrons exchanged at the valence band's top and no reservoir for its atoms. Its nearest atoms are in Å from its middle. An atom's moment is the spin in its share of the cell, which can be a neighbour's dangling bond's. A small v is a vacancy.", "notes_with_values_in_HSE06_unless_they_name_another_method": ["Some of these results are doubtful; see the notes after them."], "band_gap_eV": {"HSE06": 5.21, "PBE0": 5.97, "r2SCAN": 4.16}, "binding_energies": {"at_fixed_charge": [{"reaction": "Ca_Zr(0) + Ta_Zr(+1) → Ca_Zr–Ta_Zr(+1)", "binding_eV": {"HSE06": 0.18, "PBE0": 0.18, "r2SCAN": 0.19, "r2SCAN_in_the_large_cell": 0.18}}, {"reaction": "Ca_Zr(-2) + Ta_Zr(+1) → Ca_Zr–Ta_Zr(-1)", "binding_eV": {"HSE06": 0.51, "PBE0": 0.51, "r2SCAN": 0.5, "r2SCAN_in_the_large_cell": 0.5}}, {"reaction": "Ca_Zr(-2) + Ta_Zr(0) → Ca_Zr–Ta_Zr(-2)", "binding_eV": {"HSE06": 0.13, "PBE0": 0.13, "r2SCAN": 0.16, "r2SCAN_in_the_large_cell": 0.16}}], "by_fermi_level_in_HSE06": [{"fermi_level": "the host's own trapped hole's", "reaction": "Ca_Zr(0) + Ta_Zr(+1) → Ca_Zr–Ta_Zr(+1)", "doubt": "Undecided, since in HSE06 it would move by -1.5 eV with the rearranged states that aren't counted.", "binding_eV": {"HSE06": 0.18}}, {"fermi_level": "mid-gap", "reaction": "Ca_Zr(-2) + Ta_Zr(+1) → Ca_Zr–Ta_Zr(-1)", "binding_eV": {"HSE06": 0.51}}, {"fermi_level": "the conduction band's bottom", "reaction": "Ca_Zr(-2) + Ta_Zr(0) → Ca_Zr–Ta_Zr(-2)", "binding_eV": {"HSE06": 0.13}}], "between_neutral_defects_in_HSE06": {"binding_eV": {"HSE06": 3.26}, "with_their_carriers_in_the_crystal": []}, "further_apart_in_r2SCAN": {"charge": -1, "about": "Some pairings beyond nearest neighbours, on the nearest pair's kinds of site, each relaxed once at its spin, with no search. A negative energy means that it's bound more strongly.", "pairings": [{"sites_apart_Å": 4.56, "energy_above_the_nearest_pair_eV": {"r2SCAN": 0.23}}]}}, "stable_charges_in_HSE06": [1, -1, -2], "charge_transition_levels": [{"transition": "(+1/-1)", "above_valence_band_eV": {"HSE06": 1.09, "PBE0": 1.48, "r2SCAN": 0.33, "r2SCAN_in_the_large_cell": 0.34}, "below_conduction_band_in_HSE06_eV": 4.11}, {"transition": "(-1/-2)", "above_valence_band_eV": {"HSE06": 4.95, "PBE0": 5.34, "r2SCAN": 4.21, "r2SCAN_in_the_large_cell": 4.21}, "below_conduction_band_in_HSE06_eV": 0.26}], "levels_of_metastable_charges_between": [{"transition": "(+1/0)", "above_valence_band_eV": {"HSE06": 1.49}, "below_conduction_band_in_HSE06_eV": 3.72}, {"transition": "(0/-1)", "above_valence_band_eV": {"HSE06": 0.69}, "below_conduction_band_in_HSE06_eV": 4.51}], "parts_alone": {"Ca_Zr": {"stable_charges_in_HSE06": [0, -2], "charge_transition_levels": [{"transition": "(0/-2)", "above_valence_band_eV": {"HSE06": 1.26, "PBE0": 1.64, "r2SCAN": 0.49, "r2SCAN_in_the_large_cell": 0.5}, "below_conduction_band_in_HSE06_eV": 3.95}], "levels_of_metastable_charges_between": [{"transition": "(0/-1)", "above_valence_band_eV": {"HSE06": 1.67, "PBE0": 2.05, "r2SCAN": 0.75, "r2SCAN_in_the_large_cell": 0.77}, "below_conduction_band_in_HSE06_eV": 3.54}, {"transition": "(-1/-2)", "above_valence_band_eV": {"HSE06": 0.85, "PBE0": 1.23, "r2SCAN": 0.23, "r2SCAN_in_the_large_cell": 0.24}, "below_conduction_band_in_HSE06_eV": 4.36}]}, "Ta_Zr": {"stable_charges_in_HSE06": [1, 0], "charge_transition_levels": [{"transition": "(+1/0)", "above_valence_band_eV": {"HSE06": 4.57, "PBE0": 4.96, "r2SCAN": 3.87, "r2SCAN_in_the_large_cell": 3.87}, "below_conduction_band_in_HSE06_eV": 0.64}]}}, "states": [{"method": "HSE06", "charge": 1, "stable_for_fermi_levels_eV": [0.0, 1.09], "net_spin_μB": 0, "structure": "One Ca lies on a 7-fold site of Zr, with 7 O at 2.24 to 2.48 Å. One O lies between the sites, with 1 O at 1.44 Å, 2 Zr at 2.16 to 2.43 Å and 1 Ca at 2.48 Å. One Ta lies on a 7-fold site of Zr, with 7 O at 1.94 to 2.26 Å. A 3-fold site of O is empty, 2.05 Å from the Ca, 1.46 Å from the O and 4.52 Å from the Ta.", "energy_eV": {"HSE06": -3373.192}, "of_which_Kumagai_Oba_correction_eV": 0.021, "nearest_atoms": ["Ca -1.06 -0.07 0.82", "O 0.97 -0.99 -0.26", "Ta -0.59 2.15 -1.72", "O 1.01 -1.88 -1.40", "O 0.57 0.77 -2.45", "O 0.12 1.68 0.05", "O 1.04 3.31 -1.51", "O -2.17 1.16 -0.91", "O -1.25 3.58 -3.08", "Zr 1.97 -2.79 0.41", "O -1.69 1.12 -3.40", "O -1.84 -1.60 -0.64", "O -1.69 3.73 -0.54", "O 2.73 -1.56 2.02", "O -0.19 0.65 2.80", "O -2.70 1.17 1.93", "Zr 1.47 -0.33 3.24", "O -2.24 -1.65 2.13", "Zr 2.35 -0.35 -2.15", "O 3.47 -1.52 -0.58", "O 0.27 -1.94 3.72", "O 0.12 -3.63 0.20", "O 2.49 1.12 1.86", "O 2.99 1.09 -0.77"], "next_state_found": {"method": "HSE06", "higher_by_eV": {"HSE06": 0.05}, "net_spin_μB": 0, "structure": "One Ta lies on a 7-fold site of Zr, with 7 O at 1.94 to 2.26 Å. One Ca lies on a 7-fold site of Zr, with 6 O at 2.20 to 2.41 Å. Those two atoms are 3.41 Å apart. Of the host's other atoms, these have drawn together: O–O from 2.80 to 1.45 Å."}}, {"method": "HSE06", "charge": 0, "stable_for_fermi_levels_eV": null, "net_spin_μB": 1, "structure": "One Ca lies on a 7-fold site of Zr, with 7 O at 2.25 to 2.41 Å. One Ta lies on a 7-fold site of Zr, with 7 O at 1.85 to 2.27 Å. Those two atoms are 3.89 Å apart. Its largest moments, in μB, are 0.85 on O.", "energy_eV": {"HSE06": -3371.7}, "of_which_Kumagai_Oba_correction_eV": 0}, {"method": "HSE06", "charge": -1, "stable_for_fermi_levels_eV": [1.09, 4.95], "net_spin_μB": 0, "structure": "One Ca lies on a 7-fold site of Zr, with 7 O at 2.22 to 2.41 Å. One Ta lies on a 7-fold site of Zr, with 7 O at 1.85 to 2.27 Å. Those two atoms are 3.90 Å apart.", "energy_eV": {"HSE06": -3371.006}, "of_which_Kumagai_Oba_correction_eV": 0.135, "nearest_atoms": ["Ca 1.46 -1.27 -0.21", "Ta -1.46 1.27 0.21", "O -0.41 -0.05 -0.54", "O 0.16 2.39 0.50", "O -2.09 2.70 -1.11", "O -2.96 0.21 1.14", "O -0.73 0.64 2.05", "O 0.22 -2.94 0.58", "O -2.66 0.25 -1.42", "O -2.55 2.83 1.44", "O 2.20 0.28 1.29", "O 0.62 -2.02 -2.23", "O 3.13 -2.52 -1.30", "O 2.66 0.33 -1.48", "O 2.67 -2.44 1.52"], "next_state_found": {"method": "HSE06", "higher_by_eV": {"HSE06": 0.12}, "net_spin_μB": 0, "structure": "One Ca lies on a 7-fold site of Zr, with 7 O at 2.21 to 2.44 Å. One Ta lies on a 7-fold site of Zr, with 7 O at 1.98 to 2.22 Å. Those two atoms are 3.46 Å apart."}}, {"method": "HSE06", "charge": -2, "stable_for_fermi_levels_eV": [4.95, 5.21], "net_spin_μB": 1, "structure": "One Ca lies on a 7-fold site of Zr, with 7 O at 2.22 to 2.44 Å. One Ta lies on a 7-fold site of Zr, with 7 O at 1.97 to 2.25 Å. Those two atoms are 3.31 Å apart. Its largest moments, in μB, are 0.62 on Ta.", "energy_eV": {"HSE06": -3366.061}, "of_which_Kumagai_Oba_correction_eV": 0.424, "nearest_atoms": ["Ca 1.24 -0.20 1.08", "Ta -1.24 0.20 -1.08", "O -0.68 0.84 0.70", "O 0.40 -0.95 -0.98", "O -0.04 1.66 -1.85", "O -1.88 -1.30 -2.52", "O -2.34 1.20 -2.73", "O 0.03 -1.90 1.87", "O -2.94 1.31 -0.13", "O -2.33 -1.37 0.10", "O 2.01 1.33 2.60", "O 2.92 -1.44 0.01", "O 2.46 1.40 -0.17", "O 2.46 -1.38 2.83"], "next_state_found": {"method": "HSE06", "higher_by_eV": {"HSE06": 0.05}, "net_spin_μB": 1, "structure": "One Ta lies on a 7-fold site of Zr, with 7 O at 1.96 to 2.25 Å. One Ca lies on a 7-fold site of Zr, with 7 O at 2.21 to 2.42 Å. Those two atoms are 3.42 Å apart. Its largest moments, in μB, are 0.62 on Ta."}}, {"method": "HSE06", "charge": -3, "stable_for_fermi_levels_eV": null, "net_spin_μB": 0, "structure": "One Ca lies on a 7-fold site of Zr, with 7 O at 2.22 to 2.44 Å. One Ta lies on a 7-fold site of Zr, with 7 O at 1.96 to 2.30 Å. Those two atoms are 3.98 Å apart.", "energy_eV": {"HSE06": -3360.535}, "of_which_Kumagai_Oba_correction_eV": 0.797}], "search": {"charges_tried": [-5, -4, -3, -2, -1, 0, 1, 2], "r2SCAN_relaxations_in_the_small_cell": 454, "r2SCAN_relaxations_in_the_main_cell": 53, "HSE06_relaxations": 30}, "host_crystal": {"lattice": "relaxed in r²SCAN", "primitive_cell_Å": ["5.1540 0.0000 -0.0098", "0.0000 5.2256 0.0000", "-0.8618 0.0000 5.2606"], "atoms_Å": ["Zr 0.9036 0.2201 1.5249", "Zr 3.3885 5.0055 3.7259", "Zr 3.8195 2.8328 1.0956", "Zr 0.4727 2.3927 4.1552", "O -0.1904 3.8812 2.7459", "O 4.4826 1.3444 2.5049", "O 4.0516 1.2684 5.1352", "O 0.2405 3.9572 0.1156", "O 1.6574 0.8734 3.4432", "O 2.6348 4.3522 1.8076", "O 2.2039 3.4861 4.4379", "O 2.0883 1.7394 0.8129"], "static_permittivity_in_r2SCAN_xx_yy_zz": [22.5, 21.0, 16.8], "supercells": {"small": {"atoms": 72, "nearest_image_Å": 9.6}, "main": {"atoms": 144, "nearest_image_Å": 12.5, "matrix": [[-1, -2, -1], [1, -2, 1], [-2, 1, 1]], "k_point": [0.23, -0.23, 0.208]}, "large": {"atoms": 288, "nearest_image_Å": 16}}}, "notes_on_the_results": {"notes_with_values_in_HSE06_unless_they_name_another_method": ["Ca_Zr–Ta_Zr(+1) has more of the host's atoms off their sites than at -1, so its further carriers may be held by the rearranged host as much as by the defect.", "Ca_Zr–Ta_Zr(+2) has a state in which atoms of the host have joined or left their sites to take the further holes, which isn't counted. It would lie under the less positive charges for a Fermi level below 0.65 eV.", "Ca_Zr(0) has more of the host's atoms off their sites than at -2, so its further carriers may be held by the rearranged host as much as by the defect.", "Ca_Zr(+1) has a state in which atoms of the host have joined or left their sites to take the further holes, which isn't counted. It would lie under the less positive charges for a Fermi level below 0.85 eV.", "Ca_Zr(+2) has a state in which atoms of the host have joined or left their sites to take the further holes, which isn't counted. It would lie under the less positive charges for a Fermi level below 0.83 eV.", "Ta_Zr(+3) has a state in which atoms of the host have joined or left their sites to take the further holes, which isn't counted. It would lie under the less positive charges for a Fermi level below 0.52 eV.", "In HSE06 the host traps a hole by itself, 0.17 eV from the band's edge, so a further one that a defect holds no more than 0.05 eV deeper isn't counted."]}, "run_times": ["search of many r²SCAN relaxations, four at a time, in the small cell, 12 runs (72 atoms): 660 to 1,635 s each on 16 vCPUs (AMD EPYC).", "r²SCAN relaxation, in the main cell, 55 runs: 39 to 371 s each on 8 vCPUs (AMD EPYC, Intel Xeon).", "HSE06 band edges, in the primitive cell (12 atoms): 15 s on 32 vCPUs (AMD EPYC).", "r²SCAN band edges, in the primitive cell, 2 runs (12 atoms): 4 to 33 s each on 32 vCPUs (AMD EPYC).", "HSE06 relaxation, in the main cell, 31 runs: 6 to 28 s each on one H100.", "r²SCAN relaxation, in the large cell, 5 runs: 4 to 11 s each on one H100.", "PBE0 relaxation, in the main cell, 5 runs: 6 to 18 s each on one H100.", "PBE0 band edges, in the primitive cell (12 atoms): 13 s on 32 vCPUs (AMD EPYC)."]}